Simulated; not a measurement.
{"formula": "SrPdAgSi2", "space_group": "I-4m2", "property": "Bader charges", "method": {"name": "r²SCAN, with Bader's analysis of the density", "program": "our DFT code", "known_error": "In our tests on over 100 crystals, our DFT code's and VASP's mean charges of an element differed by 0.01 e in the median, and by about 0.3 e at most, in perchlorates, where our DFT code's match a calculation with all the electrons."}, "notes": ["A Bader charge is not an oxidation state: in a salt it's usually smaller, and in an alloy it also counts how the atoms share the space.", "Our own script averages the atoms' charges, and gives any maximum of the density on a bond between two like atoms of a non-metal or metalloid to those atoms.", "Electrons between the atoms, as in an electride, count as an atom's unless the density has a maximum there."], "structure": {"cell": {"a": 4.366, "c": 10.071}, "sites": [["Sr", "2a", 0, 0, 0], ["Pd", "2c", 0, 0.5, 0.25], ["Ag", "2d", 0, 0.5, 0.75], ["Si", "4e", 0, 0, 0.3816]], "relaxed_in": "r²SCAN", "starting_structure": "a calculated one from the Open Quantum Materials Database"}, "values": {"mean_charges_e": {"Sr": 1.39, "Pd": -0.69, "Ag": -0.38, "Si": -0.16}, "mean_basin_volumes_Å3": {"Sr": 17.6, "Pd": 21.0, "Ag": 19.8, "Si": 18.8}}, "ground_state": {"method": "r²SCAN", "program": "our DFT code", "energy_above_hull_meV_per_atom": 33, "magnetic_order": "none"}, "run_times": {"this_property": ["Our DFT code, r²SCAN single point with Bader charges (5 atoms, 972 k-points): 10 s on 4 vCPUs (AMD EPYC)."]}}